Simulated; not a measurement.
{"formula": "RbLuCuSe3", "space_group": "Cmcm", "property": "electric field gradients and quadrupole couplings", "method": {"name": "r²SCAN+rVV10", "program": "dft", "known_error": "In our tests on 74 crystals, 83 quadrupole couplings of various elements lay typically 10% from the measured ones, and within 25% four times in five, though small ones can be far off."}, "notes": ["The gradients are for atoms at rest. Vzz is the tensor's principal value of largest size. A coupling is the size of eQVzz/h, for the isotope's tabulated quadrupole moment Q (Stone, IAEA, INDC(NDS)-0833, 2021). A site's number counts its element's sites in the structure's order.", "Spin–orbit coupling is left out, which can move the gradients at and beside Lu. In our tests it moved some heavy elements' by next to nothing, and Bi's in Bi₂Se₃ by over half."], "caution": "Some of these results are doubtful; see the notes after them.", "values": {"sites": {"Rb": {"Vzz_1e21_V_per_m2": 2.52, "asymmetry": 0.6, "isotope": "87Rb", "quadrupole_coupling_size_MHz": 8.12, "highest_NQR_line_MHz": 4.3}, "Lu": {"Vzz_1e21_V_per_m2": 5.9, "asymmetry": 0.32, "isotope": "175Lu", "quadrupole_coupling_size_MHz": 498, "highest_NQR_line_MHz": 106}, "Cu": {"Vzz_1e21_V_per_m2": -2.91, "asymmetry": 0.11, "Vzz_axis": "along c", "isotope": "63Cu", "quadrupole_coupling_size_MHz": 15.5, "highest_NQR_line_MHz": 7.77}, "Se1": {"Vzz_1e21_V_per_m2": 13.6, "asymmetry": 0.1}, "Se2": {"Vzz_1e21_V_per_m2": 8.64, "asymmetry": 0.7}}}, "structure": {"cell": {"a": 3.929, "b": 15.126, "c": 10.499}, "sites": [["Rb", "4c", 0, 0.2565, 0.25], ["Lu", "4a", 0, 0, 0], ["Cu", "4c", 0, 0.5369, 0.25], ["Se", "4c", 0, 0.9406, 0.25], ["Se", "8f", 0, 0.3762, 0.5586]], "relaxed_in": "r²SCAN+rVV10", "starting_structure": "a calculated one from the Open Quantum Materials Database"}, "ground_state": {"method": "r²SCAN+rVV10", "program": "dft", "energy_above_hull_meV_per_atom": 30, "magnetic_order": "none"}, "notes_on_the_results": {"notes": ["At Cu, a coarser mesh of k-points changes the gradient by 7%.", "By Löwdin's projections, Cu's d orbitals hold 9.66 electrons, and dxy + dx²−y² − (dxz + dyz)/2 − dz² is −0.01, with z along the axis of Vzz. These counts move charge from anions to cations, so they compare only between sites with like neighbours, and to about 0.03 electron. A positive imbalance makes Vzz more positive, but uneven p orbitals, which aren't counted, often outweigh it.", "At Rb, Lu, Se1 and Se2, a coarser mesh of k-points may change the gradient by up to a quarter, or by 0.04 × 10²¹ V/m² where it is small."]}, "run_times": {"this_property": ["r²SCAN+rVV10 single point with electric field gradients, 2 runs (12 atoms): 23 s (320 k-points) and 59 s (648 k-points) on 16 vCPUs (Intel Xeon).", "r²SCAN+rVV10 single point (12 atoms, 320 k-points): 37 s on 16 vCPUs (Intel Xeon).", "Together these used 32 vCPU-minutes."]}}